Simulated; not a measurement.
{"formula": "BiCuOS", "space_group": "P4/nmm", "property": "phonon spectrum", "method": {"name": "harmonic phonons by finite displacements in r²SCAN", "program": "The DFT code for the forces and phonopy 4.13 for the interpolation, with our own scripts for the force constants and sums", "known_error": "In our tests of r²SCAN on insulators without moments, the highest optical frequency at Γ, without any longitudinal shift, was typically 1.3% from the measured one (91 crystals) and the entropy at 298 K 1.2% (62), with nine in ten within about 6 and 4%, but one soft polar mode was 30% too low."}, "notes": ["The force constants are from frozen waves at 7 distinct wavevectors, on a superlattice that is at least 10 Å across.", "The LO–TO splitting is from Born charges and ε∞ found by perturbation theory with r²SCAN.", "The optical frequencies at Γ are without the shift of the longitudinal modes.", "The sums over the modes are given whether or not the crystal survives to each temperature, and leave out anharmonicity and thermal expansion.", "An instability between the calculated wavevectors could be missed, as could a weak one to a uniform strain.", "The Debye temperature is that of a Debye spectrum with the same mean frequency, and can lie far from the usual one, which rests on the sound waves.", "The dispersion's lines are in the reciprocal axes of the conventional cell, and run from Γ up to the wave that doubles the primitive cell. A point with * is interpolated, which is least sure for the lowest branches, and can make a real mode imaginary. At ζ = 0 the longitudinal modes have their shift for that direction.", "The vibrations are calculated without spin–orbit coupling, which can shift them with such heavy atoms.", "The remaining notes are on the crystal's structure and ground state.", "The ground state's two gaps alone don't show whether spin–orbit coupling has inverted the bands.", "r²SCAN puts Cu's and Ag's filled d levels too high, so such a compound's gap is typically 0.6 to 1.1 eV too narrow, and can close.", "With spin–orbit coupling a gap in r²SCAN is usually too narrow, unless the bands are inverted, so it needn't be nearer the real one than the gap without."], "values": {"has_imaginary_modes": false, "highest_frequency_cm-1": 518, "optical_frequencies_at_gamma_cm-1": [42, 42, 66, 66, 85, 85, 88, 88, 100, 100, 150, 161, 215, 215, 276, 276, 277, 367, 437, 444, 444], "highest_longitudinal_frequency_at_gamma_cm-1": 517, "frequencies_at_zone_boundary_cm-1": {"Z": [21, 21, 44, 44, 58, 61, 61, 80, 85, 85, 90, 129, 129, 159, 200, 200, 224, 276, 278, 278, 366, 443, 443, 518], "R": [54, 54, 62, 62, 71, 71, 81, 81, 90, 90, 142, 142, 186, 186, 198, 198, 262, 262, 353, 353, 382, 382, 417, 417], "X": [54, 54, 65, 65, 71, 71, 77, 77, 90, 90, 144, 144, 188, 188, 190, 190, 264, 264, 352, 352, 383, 383, 416, 416], "M": [66, 66, 70, 70, 74, 74, 81, 81, 103, 103, 155, 155, 215, 215, 240, 240, 240, 240, 256, 256, 288, 288, 491, 491], "A": [68, 68, 70, 70, 75, 75, 83, 83, 101, 101, 154, 154, 216, 216, 237, 237, 240, 240, 254, 254, 288, 288, 489, 489]}, "dispersion_cm-1": {"(ζ, 0, 0)": {"ζ = 0": [0, 0, 0, 42, 55, 66, 66, 85, 85, 88, 89, 100, 150, 161, 189, 215, 215, 276, 277, 367, 380, 437, 444, 444], "ζ = 1/8*": [18, 20, 44, 46, 60, 65, 74, 85, 86, 87, 92, 114, 156, 160, 191, 215, 219, 273, 282, 355, 393, 422, 442, 445], "ζ = 1/4*": [33, 38, 54, 63, 67, 75, 76, 83, 85, 91, 112, 141, 147, 182, 191, 213, 230, 269, 305, 346, 394, 403, 433, 439], "ζ = 3/8*": [46, 53, 60, 63, 71, 74, 78, 81, 87, 93, 132, 145, 167, 188, 193, 204, 246, 271, 342, 344, 369, 408, 415, 429], "ζ = 1/2": [54, 54, 65, 65, 71, 71, 77, 77, 90, 90, 144, 144, 188, 188, 190, 190, 264, 264, 352, 352, 383, 383, 416, 416]}, "(ζ, ζ, 0)": {"ζ = 0": [0, 0, 0, 42, 55, 66, 66, 85, 85, 88, 89, 100, 150, 161, 189, 215, 215, 276, 277, 367, 380, 437, 444, 444], "ζ = 1/8*": [27, 28, 52, 55, 65, 68, 83, 83, 85, 87, 92, 127, 153, 168, 191, 217, 222, 265, 271, 363, 402, 410, 428, 454], "ζ = 1/4*": [47, 48, 63, 69, 77, 79, 83, 86, 89, 95, 116, 148, 167, 194, 203, 229, 239, 246, 267, 344, 358, 375, 439, 472], "ζ = 3/8*": [62, 62, 67, 69, 75, 76, 81, 87, 99, 99, 143, 153, 197, 208, 225, 239, 241, 251, 262, 293, 308, 312, 475, 486], "ζ = 1/2": [66, 66, 70, 70, 74, 74, 81, 81, 103, 103, 155, 155, 215, 215, 240, 240, 240, 240, 256, 256, 288, 288, 491, 491]}, "(0, 0, ζ)": {"ζ = 0": [0, 0, 0, 42, 42, 66, 66, 85, 85, 89, 100, 100, 100, 161, 215, 215, 221, 276, 276, 277, 367, 444, 444, 517], "ζ = 1/8*": [9, 9, 18, 43, 43, 65, 65, 85, 85, 89, 98, 105, 105, 161, 213, 213, 221, 276, 276, 277, 367, 444, 444, 517], "ζ = 1/4*": [16, 16, 35, 43, 43, 63, 63, 85, 85, 89, 93, 115, 115, 160, 208, 208, 222, 276, 277, 277, 367, 444, 444, 517], "ζ = 3/8*": [20, 20, 44, 44, 50, 61, 61, 85, 85, 85, 90, 125, 125, 160, 202, 202, 223, 276, 278, 278, 366, 444, 444, 518], "ζ = 1/2": [21, 21, 44, 44, 58, 61, 61, 80, 85, 85, 90, 129, 129, 159, 200, 200, 224, 276, 278, 278, 366, 443, 443, 518]}}, "density_of_states": {"bin_width_cm-1": 40, "percent_of_modes": [2, 25, 16, 8, 8, 9, 10, 3, 6, 3, 4, 5, 1]}, "mean_frequency_cm-1": 189, "mean_frequency_by_element_cm-1": {"Bi": 92, "Cu": 90, "O": 365, "S": 208}, "debye_temperature_of_the_mean_frequency_K": 362, "widest_gap_cm-1": 0, "zero_point_energy_meV_per_atom": 35.1, "vibrational_free_energy_meV_per_atom": {"50 K": 34, "100 K": 29, "200 K": 8, "298 K": -23, "600 K": -160, "1000 K": -400}, "vibrational_entropy_J_per_K_mol_atoms": {"50 K": 5.3, "100 K": 13.5, "200 K": 26.0, "298 K": 34.7, "600 K": 51.2, "1000 K": 63.8}, "isochoric_heat_capacity_J_per_K_mol_atoms": {"50 K": 8.7, "100 K": 15.0, "200 K": 20.7, "298 K": 22.8, "600 K": 24.3, "1000 K": 24.7}, "isochoric_specific_heat_at_298_K_J_per_g_K": 0.284, "mean_on_site_force_constant_N_per_m": {"Bi": 137, "Cu": 36, "O": 132, "S": 88}, "rms_displacement_along_one_axis_at_298_K_Å": {"Bi": 0.094, "Cu": 0.142, "O": 0.087, "S": 0.1}, "rms_displacement_along_one_axis_at_0_K_Å": {"Bi": 0.034, "Cu": 0.058, "O": 0.057, "S": 0.054}, "rms_displacement_by_axis_at_298_K_Å": {"Bi": {"c": 0.093, "perpendicular to c": 0.095}, "Cu": {"c": 0.143, "perpendicular to c": 0.141}, "O": {"c": 0.095, "perpendicular to c": 0.083}, "S": {"c": 0.099, "perpendicular to c": 0.101}}}, "structure": {"origin_choice": 2, "cell": {"a": 3.858, "c": 8.624}, "sites": [["Bi", "2c", 0.25, 0.25, 0.3525], ["Cu", "2a", 0.75, 0.25, 0], ["O", "2b", 0.75, 0.25, 0.5], ["S", "2c", 0.25, 0.25, 0.8353]], "relaxed_in": "r²SCAN", "starting_structure": "a calculated one, made by putting other elements into a structure from the Materials Project or the Crystallography Open Database and relaxing it with the learned potential PET-OMat"}, "ground_state": {"method": "r²SCAN", "program": "dft", "energy_above_hull_meV_per_atom": 0, "magnetic_order": "none"}, "notes_on_the_results": {"notes": ["The zone's boundary is listed only where a wave doubles the cell. The softest mode there has 95% of its kinetic energy on Bi, and moves the atoms mostly perpendicular to c. Bi moves furthest.", "The spectrum has no gap wider than 6 cm⁻¹."]}, "run_times": {"this_property": ["r²SCAN single point (8 atoms, 512 k-points): 19 s on 4 vCPUs (AMD EPYC).", "r²SCAN single point, 30 runs: from 12 s (8 atoms, 512 k-points) to 94 s (32 atoms, 128 k-points) on 16 vCPUs (AMD EPYC), summing to 21 min.", "r²SCAN DFPT permittivity and Born charges with their ground state (8 atoms, 192 k-points, further k-points of its own for the field's response): 27 s on 16 vCPUs (AMD EPYC).", "phonopy, phonon spectrum and thermal properties from given force constants (8 atoms): 2 s on 4 vCPUs (Intel Xeon).", "phonopy, phonon density of states from given force constants (8 atoms): 2 s on 4 vCPUs (Intel Xeon).", "phonopy, phonon dispersion from given force constants (8 atoms): 2 s on 4 vCPUs (Intel Xeon).", "Together these used 5.6 vCPU-hours."]}}